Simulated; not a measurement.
{"formula": "Cu2O", "space_group": "Pn-3m", "property": "a dopant's or impurity's charge states, levels and formation energy", "of": {"defect": "Cr on Cu's site"}, "series": ["Guests on Cu's site in Cu2O (Pn-3m)", "Cr on Cu's site in different crystals"], "results": {"r²SCAN": {"method": {"name": "r²SCAN supercell at one k-point, searched from several starting structures in PBEsol, corrected for its size, and set against HSE06's band edges, with the energies of the states that are stable or nearly so from a larger supercell of 120 atoms", "program": "VASP 6.6.1 for the supercells and the alignment of the band edges, and our DFT code for the host's permittivities, gap in HSE06 and competing phases, with our own scripts for the search, the relaxations and the size correction", "known_error": "As it's run here, against 45 measured levels of 3d metals on a site (19 in Si or Ge), this method was 0.21 eV off on average, or 17% of the gap (101% at worst), and mostly too high, where guessing mid-gap is 24% off. Any that it didn't find in the gap (8) count as at its edge. That missed our pass mark, since it often mistook the change from one guest to another. As it's run here, 30 levels of 3d metals were 0.19 eV from measured ones on average, or 22% of their mean depth, and mostly too high. Any that it didn't find in the gap (1) count as at its edge. The tests of the method as it's run here weren't blind: the calculation, and our rules for which values count, were refined after results on those cases had been seen, though nothing was fitted to them. With earlier builds and no larger supercell, a blind test passed our mark on 28 levels of Ti to Cu, nearly all in tetrahedral semiconductors, whose depths were 0.18 eV from measured ones on average (21% of the mean depth), though both in gaps of over 3.5 eV were 0.8 eV too high. Formation energies were checked only for 8 interstitial 3d metals in Si, and were 0.43 eV (16%) from measured ones on average, and mostly too low.", "formation_energies": "They are VASP's, all lowered by 0.01 eV, which is our DFT code's difference from it on single points at a charge of 0, each with its own elements. That is because VASP's PAW files here are lighter."}, "values": {"host_band_gap_in_HSE06_eV": 2.03, "stable_charges": [1, 0], "transition_levels": [{"charges": "+1/0", "above_valence_band_eV": 1.01, "below_conduction_band_eV": 1.02}], "formation_energy_with_fermi_level_at_valence_band_top_eV": {"+1": 2.56, "0": 3.57, "-1": 6.12}, "formation_energy_with_fermi_level_in_mid_gap_eV": 3.57, "growth_for_these_energies": {"favours_the_defect": "most", "chemical_potentials_from_elements_at_0_K_eV": {"Cr": -3.96, "Cu": 0.0}, "in_equilibrium_with": ["the phases into which the crystal would decompose, in its place", "solid CuO from the Materials Project", "solid CuCrO₂ from the Materials Project"]}, "unpaired_electrons": {"+1": 4, "0": 5}, "capture_of_a_carrier": {"charge_before": 1, "captures": "electron", "zero_phonon_line_eV": 1.02, "relaxation_energy_eV": 0.07, "mean_phonon_energy_meV": null, "huang_rhys_factor": null, "classical_barrier_to_nonradiative_capture_eV": null, "emission_peak_if_radiative_eV": 0.95, "emission_width_at_300_K_eV": 0.14}}, "bader_charges": {"method": "Bader's partition of r²SCAN's density in our DFT code, on VASP's structures and spins, in units of e. They are usually much smaller than formal charges.", "by_the_cell's_charge": {"+1": {"guest": 1.15, "atom_that_it_replaces": 0.57, "nearest_neighbours": [{"element": "O", "count": 2, "mean_charge": -1.19, "in_the_perfect_crystal": -1.15}]}, "0": {"guest": 0.93, "atom_that_it_replaces": 0.57, "nearest_neighbours": [{"element": "O", "count": 2, "mean_charge": -1.2, "in_the_perfect_crystal": -1.15}]}}}, "second_code": {"method": "Our DFT code repeated the stable states in r²SCAN as single points on VASP's structures and spins, with its own PAW files and its own energies of the elements. It then searched each for a lower electronic state, with the spin free and the atoms held. The structures, the band edges, any change in a larger supercell and any hydrogen-like estimate are taken from the first calculation, so those aren't checked.", "levels_above_valence_band": {"(+1/0)": {"VASP_eV": 1.01, "dft_eV": 1.02, "difference_as_percent_of_the_gap": 0.3}}, "formation_energy_from_the_elements_in_mid_gap": {"VASP_eV": -0.37, "dft_eV": -0.38, "difference_as_percent": -2.7}, "search_by_charge": {"+1": "It found no state more than 0.05 eV lower.", "0": "It found no state more than 0.05 eV lower."}}}, "HSE06": {"method": {"name": "HSE06 supercell at one k-point, with the atoms relaxed from where r²SCAN left them after a search in PBEsol, and corrected for its size, with r²SCAN's changes of energy in a larger supercell of 120 atoms", "program": "Our DFT code, after the semilocal runs in VASP 6.6.1, with our own scripts for the search, the relaxations and the size correction", "known_error": "As it's run here, against 45 measured levels of 3d metals on a site (19 in Si or Ge), this method was 0.18 eV off on average, or 16% of the gap (101% at worst), where guessing mid-gap is 24% off. Any that it didn't find in the gap (7) count as at its edge. That missed our pass mark, since it often mistook the change from one guest to another. As it's run here, 30 levels of 3d metals were 0.18 eV from measured ones on average, or 21% of their mean depth. Any that it didn't find in the gap (5) count as at its edge. The tests of the method as it's run here weren't blind: the calculation, and our rules for which values count, were refined after results on those cases had been seen, though nothing was fitted to them."}, "values": {"host_band_gap_eV": 2.03, "stable_charges": [1, 0], "transition_levels": [{"charges": "+1/0", "above_valence_band_eV": 0.8, "below_conduction_band_eV": 1.23}], "capture_of_a_carrier": {"charge_before": 1, "captures": "electron", "zero_phonon_line_eV": 1.23, "relaxation_energy_eV": 0.1, "mean_phonon_energy_meV": null, "huang_rhys_factor": null, "classical_barrier_to_nonradiative_capture_eV": null, "emission_peak_if_radiative_eV": 1.13, "emission_width_at_300_K_eV": 0.17}}}, "DD-RSH-CAM": {"method": {"name": "DD-RSH-CAM supercell at one k-point, with the atoms relaxed from where r²SCAN left them after a search in PBEsol, and corrected for its size, with r²SCAN's changes of energy in a larger supercell of 120 atoms", "program": "Our DFT code, after the semilocal runs in VASP 6.6.1, with our own scripts for the search, the relaxations and the size correction", "known_error": "As it's run here, against 42 measured levels of 3d metals on a site (19 in Si or Ge), this method was 0.23 eV off on average, or 19% of the gap (89% at worst), where guessing mid-gap is 24% off. Any that it didn't find in the gap (7) count as at its edge. That missed our pass mark, since it often mistook the change from one guest to another. It gave no value for 3 more. As it's run here, 27 levels of 3d metals were 0.44 eV from measured ones on average, or 51% of their mean depth. We count that as a miss. Any that it didn't find in the gap (7) count as at its edge. It gave no value for 3 more, which may be the harder ones. The tests of the method as it's run here weren't blind: the calculation, and our rules for which values count, were refined after results on those cases had been seen, though nothing was fitted to them."}, "values": {"host_band_gap_eV": 2.34, "stable_charges": null, "transition_levels": [{"charges": "+3/+1", "above_valence_band_eV": null, "below_conduction_band_eV": null}, {"charges": "+1/0", "above_valence_band_eV": null, "below_conduction_band_eV": null}]}}}, "agreement": "The functionals r²SCAN and HSE06 agree that this defect can turn positive (a donor level), and that it is stable at a charge of +1 and 0. A level counts here however deep it is, and needn't dope the crystal. The defect has no settled list of charges in DD-RSH-CAM. The one level that can be compared is (+1/0): r²SCAN and HSE06 put it 50% and 39% of the way up their gaps, and differ by 11% of the gap. Levels that aren't settled in DD-RSH-CAM are left out of this comparison, and may differ more. These results aren't independent: the hybrids start from r²SCAN's structures and spins, or from each other's, and try no other charge, and r²SCAN takes HSE06's band edges. At a charge of +3 their spins differ, with a net moment of 0 μB in r²SCAN, 0 μB in HSE06 and 4 μB in DD-RSH-CAM.", "formation_energy_from_the_elements_in_mid_gap": {"about": "The guest comes from its element at 0 K, and any atom that it replaces returns to its own, so no compound limits their chemical potentials. The Fermi level is in the middle of HSE06's gap, and each method has its own lowest charge there. The elements have r²SCAN's structures and magnetic orders in each method, but for weak moments and moves worth under 0.05 eV, and any change that r²SCAN found in a larger supercell is added in each. Unless it's noted otherwise, the r²SCAN and rev-vdW-DF2 values are VASP's, shifted by our DFT code's difference from it on single points in r²SCAN. The HSE06 value comes from the same code and supercells as its levels, with no dispersion forces. The rev-vdW-DF2 value comes from single points in VASP on r²SCAN's structures and spins, at each charge within 0.5 eV of the lowest in r²SCAN. HSE06's and rev-vdW-DF2's formation energies haven't been checked against measurements. HSE06's value rests on elemental Cr, and a hybrid is poorly suited to a magnetic metal.", "r²SCAN": {"program": "VASP, shifted towards our DFT code", "charge": 0, "energy_eV": -0.38}, "HSE06": {"program": "our DFT code", "charge": 0, "energy_eV": -0.59, "by_charge_with_fermi_level_at_valence_band_top_eV": {"+1": -1.39, "0": -0.59}}, "rev-vdW-DF2": {"program": "VASP, shifted towards our DFT code", "charge": 0, "energy_eV": 0.19}, "agreement": {"on_the_sign": "they disagree", "spread_eV": 0.78, "spread_as_percent_of_the_mean_size": 202}}, "explaining_quantities": {"about": "These are for the first supercell, and the charges that came out stable, except those whose energy is only an estimate. Each functional relaxes from the last one's structure, and stops once it's predicted to gain under 8 meV more (16 in r²SCAN, after its first step), so distances may be a few hundredths of an Å off its own minimum, or still the last one's. One k-point can split bonds that should be equal, by as much as 6% for a soft centre in a narrow gap, and so a splitting of that size doesn't show a real distortion. A guest's move off its site may be false too. Orbitals are Kohn–Sham ones at the supercell's one k-point, which misses the band edges, and count from that functional's own valence-band top with no correction for the cell's charge, so they aren't transition levels. The nearest atoms needn't all be bonded.", "host_band_edges_on_r²SCAN's_structure_with_the_mean_potentials_aligned": {"r²SCAN": {"valence_band_top_eV": 0.0, "conduction_band_bottom_eV": 0.79}, "HSE06": {"valence_band_top_eV": -0.82, "conduction_band_bottom_eV": 1.21}}, "host_static_permittivity_in_r²SCAN_principal_values": [9.2, 9.2, 9.2], "r²SCAN": {"moments_and_shares": "within VASP's atomic spheres", "nearest_atoms_of_the_replaced_atom_Å": {"O": [1.84, 1.84]}, "by_charge": {"+1": {"nearest_atoms_Å": {"O": [1.94, 1.94]}, "guest_off_its_site_Å": 0.0, "largest_move_of_a_host_atom_Å": 0.1, "the_cell's_moment_μB": 4, "moment_on_the_guest_μB": 3.32, "highest_filled_orbital": {"eV": -0.14, "percent_on_the_guest": 8}, "lowest_empty_orbital": {"eV": 0.37, "percent_on_the_guest": 24}}, "0": {"nearest_atoms_Å": {"O": [1.95, 1.95]}, "guest_off_its_site_Å": 0.0, "largest_move_of_a_host_atom_Å": 0.11, "the_cell's_moment_μB": 5, "moment_on_the_guest_μB": 3.47, "highest_filled_orbital": {"eV": 0.45, "percent_on_the_guest": 23}, "lowest_empty_orbital": {"eV": 1.15, "percent_on_the_guest": 1}}}}, "HSE06": {"moments_and_shares": "Hirshfeld's and Voronoi's, in our DFT code", "nearest_atoms_of_the_replaced_atom_Å": {"O": [1.84, 1.84]}, "by_charge": {"+1": {"nearest_atoms_Å": {"O": [1.93, 1.93]}, "guest_off_its_site_Å": 0.0, "largest_move_of_a_host_atom_Å": 0.09, "the_cell's_moment_μB": 4, "moment_on_the_guest_μB": 3.68, "highest_filled_orbital": {"eV": -0.16, "percent_on_the_guest": 3}, "lowest_empty_orbital": {"eV": 1.32, "percent_on_the_guest": 34}}, "0": {"nearest_atoms_Å": {"O": [1.95, 1.95]}, "guest_off_its_site_Å": 0.0, "largest_move_of_a_host_atom_Å": 0.11, "the_cell's_moment_μB": 5, "moment_on_the_guest_μB": 4.02, "highest_filled_orbital": {"eV": 0.79, "percent_on_the_guest": 35}, "lowest_empty_orbital": {"eV": 2.41, "percent_on_the_guest": 5}}}}, "DD-RSH-CAM": {"moments_and_shares": "Hirshfeld's and Voronoi's, in our DFT code", "nearest_atoms_of_the_replaced_atom_Å": {"O": [1.84, 1.84]}, "by_charge": {"+3": {"is_settled": false, "nearest_atoms_Å": {"O": [1.94, 1.95]}, "guest_off_its_site_Å": 0.04, "largest_move_of_a_host_atom_Å": 0.11, "the_cell's_moment_μB": 4, "moment_on_the_guest_μB": 3.8, "highest_filled_orbital": {"eV": 1.18, "percent_on_the_guest": 1}, "lowest_empty_orbital": {"eV": 2.67, "percent_on_the_guest": 0}}, "+1": {"is_settled": false, "nearest_atoms_Å": {"O": [1.93, 1.93]}, "guest_off_its_site_Å": 0.0, "largest_move_of_a_host_atom_Å": 0.09, "the_cell's_moment_μB": 4, "moment_on_the_guest_μB": 3.76, "highest_filled_orbital": {"eV": 0.67, "percent_on_the_guest": 2}, "lowest_empty_orbital": {"eV": 2.47, "percent_on_the_guest": 26}}, "0": {"is_settled": false, "nearest_atoms_Å": {"O": [1.93, 1.93]}, "guest_off_its_site_Å": 0.0, "largest_move_of_a_host_atom_Å": 0.09, "the_cell's_moment_μB": 5, "moment_on_the_guest_μB": 3.94, "highest_filled_orbital": {"eV": 1.1, "percent_on_the_guest": 35}, "lowest_empty_orbital": {"eV": 3.25, "percent_on_the_guest": 3}}}}}, "structure": {"host": {"relaxed_in": "r²SCAN", "relaxed_by": "our DFT code", "origin_choice": 2, "cell": {"a": 4.247}, "sites": [["Cu", "4b", 0, 0, 0], ["O", "2a", 0.25, 0.25, 0.25]], "starting_structure": "a measured one from the Crystallography Open Database"}, "defect_in_r²SCAN": {"supercell_vectors_Å": [[0.0, -4.247, -8.493], [-8.493, 0.0, 4.247], [-4.247, 8.493, 0.0]], "the_16_nearest_atoms_from_the_guest_by_charge_Å": {"+1": [["O", 1.13, 1.11, 1.12], ["O", -1.12, -1.11, -1.12], ["Cu", -2.07, 2.04, -0.01], ["Cu", 2.06, -2.04, 0.01], ["Cu", 2.06, 0.0, -2.05], ["Cu", -2.06, 0.0, 2.05], ["Cu", 0.0, 2.06, -2.06], ["Cu", 0.0, -2.06, 2.06], ["Cu", 0.03, 2.17, 2.14], ["Cu", -2.17, -2.14, -0.01], ["Cu", 2.17, 2.14, 0.01], ["Cu", -0.02, -2.17, -2.14], ["Cu", -2.17, -0.04, -2.17], ["Cu", 2.18, 0.04, 2.17], ["O", -1.03, 3.16, -1.02], ["O", 1.03, -3.16, 1.02]], "0": [["O", 1.13, 1.13, 1.12], ["O", -1.13, -1.13, -1.12], ["Cu", 2.1, -2.07, 0.01], ["Cu", 2.09, 0.01, -2.09], ["Cu", -2.11, 2.08, 0.0], ["Cu", -2.09, 0.0, 2.1], ["Cu", 0.0, -2.1, 2.11], ["Cu", 0.0, 2.1, -2.11], ["Cu", 0.0, 2.14, 2.13], ["Cu", 0.01, -2.14, -2.13], ["Cu", -2.15, -2.13, 0.02], ["Cu", 2.15, 2.14, -0.02], ["Cu", -2.15, 0.0, -2.14], ["Cu", 2.16, 0.0, 2.14], ["O", 1.05, -3.17, 1.05], ["O", -1.05, 3.17, -1.04]]}}}, "notes": {"on all the methods": ["Charges from +3 to −1 were calculated, in a supercell of 54 atoms whose images lie 9.5 Å apart. There, at one mean-value k-point, away from Γ, VASP relaxed 37 defect structures with PBEsol, and then, with r²SCAN, the best at each charge that the defect held. A relaxation stops, often at its first step in the second functional, once it is predicted to gain under 4 meV more in the first or 8 meV in the second (16 after its first step), and that gain is counted. One that runs out of steps may have up to 50 meV left. The size correction (after Kumagai and Oba) uses a static permittivity of 9.2. Of the structures in PBEsol, 8 began from random distortions, at charges of +1 and 0. Where PBEsol left other forms near the best there, the lowest few were relaxed in r²SCAN too. That stage found no clearly lower state that is counted.", "Only the nearest neighbours are listed, so longer bonds may be left out.", "Every value leaves out spin–orbit coupling, which in r²SCAN narrows the host's gap by 0.09 eV (11%).", "The host was relaxed with its symmetry kept. On a coarser k-mesh that both codes took, VASP's gap with the supercell's PAW files differs from our DFT code's in HSE06 by +0.007 eV (+0.4%), and in DD-RSH-CAM by +0.018 eV (+0.8%).", "DD-RSH-CAM's share of exact exchange comes from the electronic permittivity in r²SCAN, and wasn't made self-consistent. Fitted to the screening in the random-phase approximation on r²SCAN's bands, its inverse range is 1.37 Å⁻¹.", "The search can still miss a lower structure. In 91 settled defects of a random sample, twelve further random starting structures at each charge that they held lowered the least energy at some Fermi level by over 0.1 eV in 11, in r²SCAN's first supercell. The median of those falls was 0.4 eV (17% of the gap), and the largest 1.9 eV. Counting unstable charges too, 27 of 424 states fell by over 0.1 eV. This record's values include no such further random structures.", "To scale any error here, 0.1 eV is 4.9% of this crystal's gap in HSE06. The tests and other runs of ours that the methods' notes cite mostly used earlier builds of the programs."], "on r²SCAN": ["Aligned by the mean electrostatic potential, HSE06's valence-band top lies 0.82 eV below r²SCAN's, and its conduction-band bottom 0.42 eV above r²SCAN's, whose gap is 0.79 eV with the supercell's settings. Unless it is said below, a deep level stays put while those edges move, so its depth changes by that edge's shift.", "With r²SCAN, VASP also relaxed the states that are stable or nearly so in a larger supercell, of 120 atoms whose images lie 12.7 Å apart, and corrected them likewise. That changed their energies by +0.05 eV at +1 and +0.02 eV at 0. The results include those changes, while the structures and the relaxation that follows a capture are the first cell's. Any other charge takes the change of the nearest one that was repeated. Counting from the valence-band top, the first cell alone gave (+1/0) at 1.05 eV.", "At a charge of +1, with four unpaired electrons and 96% of the atoms' spin on one Cr, it has 2 O at 1.94 Å, where Cu had 2 O at 1.84 Å. At a charge of 0, with five unpaired electrons and 83% of the atoms' spin on one Cr, it has 2 O at 1.95 Å, where Cu had 2 O at 1.84 Å.", "These energies put the crystal 34 meV per atom above its competing phases of other formulas, so it is taken as level with them, which narrows the chemical potentials' range or fixes them.", "At a charge of +1 the defect can capture an electron from the conduction-band bottom, which frees 1.02 eV. The atoms then move, by 1.6 amu^½ Å in mass-weighted distance, and give 0.07 eV to phonons, so the emission peaks at 0.95 eV. Of that relaxation, 0.02 eV is the correction for the cell's size, mostly for the ions' polarisation beyond it. The motion and its forces are only those within the cell. They relax too little within the cell for the phonons' energy to be told from noise, but by a classical estimate the band is 0.14 eV wide at half its height at 300 K. As it came, that energy is 43 meV, for a Huang–Rhys factor of 1.6, which is only for information. The two states' parabolas cross 3.4 eV up, which is the classical barrier to capture without light. Any error in HSE06's gap passes into these energies. This isn't the light of a transition within Cr's own d or f shells, which wasn't calculated. With so little relaxation the barrier can't be told from noise either. In our tests of an earlier version of this method in GaN, emission peaks were 0.15 to 0.9 eV too low, or 4 to 26% of its gap.", "Where Cr has a partly filled d or f shell, its levels are less sure, since r²SCAN misplaces such a shell.", "No formation energy is given at a charge of +3, where the spin that lay lowest in PBEsol had some of its charge in a band, so that the one that was kept may be an excited state.", "O₂ is taken as no richer than at 1000 K and 1 bar, and all else is at 0 K.", "At a charge of −1, where it isn't stable, the last carriers may be the band's own, which only so small a cell holds near the defect.", "The chemical potentials rest on energies at 0 K in r²SCAN, by our DFT code, of the elements, the host and any competing phases, each relaxed within its symmetry and searched for lower magnetic states in small cells. Those phases were picked from lists of known and predicted crystals by earlier calculations and learned potentials' estimates, so one may have been missed. Unmeasured cells that seem to be only the host with a little of the guest weren't counted."], "on HSE06": ["Our DFT code then relaxed the perfect cell and five of the defect's structures in HSE06, on the same lattice. The perfect cell's atoms moved by up to 0.01 Å, which gained 0.01 eV, and the defect's structures were given the same moves beforehand. The valence-band top is the perfect cell's highest level, moved by HSE06's step from its k-point to the true top, and the gap of 2.0 eV is HSE06's by our DFT code.", "At each structure's end our DFT code searched for a lower electronic state, with the net spin free. The atoms were held in that search, so it can miss a state that is lower only once they have moved. At a charge of +3 it found a state 2.18 eV lower, with a net moment of 2.0 μB, which isn't counted, since a carrier is in a band or a wide orbital there, which gains too much by exchange with itself in so small a cell.", "With r²SCAN, VASP also relaxed the states that are stable or nearly so in a larger supercell, of 120 atoms whose images lie 12.7 Å apart, and corrected them likewise. That changed their energies by +0.05 eV at +1 and +0.02 eV at 0. HSE06 wasn't run in that cell, and its energies at those charges are given the same changes. Any other charge takes the change of the nearest one that was repeated.", "As the Fermi level rises through the gap, the defect's charge goes from +1 to 0. (+1/0) lies 0.80 eV above the valence-band top and 1.23 eV below the conduction-band bottom. No negative state was found to be stable in the gap (though the crossing (0/−1) lies only 0.36 eV inside the conduction band).", "Counting from the valence-band top, the study from r²SCAN's energies, in the same gap, has (+1/0) at 1.01 eV.", "At a charge of +1, with four unpaired electrons and 92% of the atoms' spin on one Cr, it has 2 O at 1.93 Å, where Cu had 2 O at 1.84 Å. At a charge of 0, with five unpaired electrons and 80% of the atoms' spin on one Cr, it has 2 O at 1.95 Å, where Cu had 2 O at 1.84 Å.", "The defect's own relaxation in HSE06 gained 0.06 eV at +3, 0.01 eV at +1, 0.01 eV at 0 and 0.02 eV at −1.", "At a charge of +1 the defect can capture an electron from the conduction-band bottom, which frees 1.23 eV. The atoms then move, by 1.4 amu^½ Å in mass-weighted distance, and give 0.10 eV to phonons, so the emission peaks at 1.13 eV. Of that relaxation, 0.03 eV is the correction for the cell's size, mostly for the ions' polarisation beyond it. The motion and its forces are only those within the cell. They relax too little within the cell for the phonons' energy to be told from noise, but by a classical estimate the band is 0.17 eV wide at half its height at 300 K. As it came, that energy is 55 meV, for a Huang–Rhys factor of 1.8, which is only for information. The two states' parabolas cross 3.3 eV up, which is the classical barrier to capture without light. Any error in HSE06's gap passes into these energies. This isn't the light of a transition within Cr's own d or f shells, which wasn't calculated. With so little relaxation the barrier can't be told from noise either. This hybrid's light, as it's calculated here, wasn't checked against measurement.", "Where Cr has a partly filled d or f shell, its levels are less sure, since its starting structures and spins come from semilocal functionals, and a hybrid too can misplace such a shell."], "on DD-RSH-CAM": ["Our DFT code then relaxed the perfect cell and five of the defect's structures in DD-RSH-CAM, on the same lattice. The perfect cell's atoms moved by up to 0.01 Å, which gained 0.01 eV, and the defect's structures were given the same moves beforehand. The valence-band top is the perfect cell's highest level, moved by DD-RSH-CAM's step from its k-point to the true top, and the gap of 2.3 eV is DD-RSH-CAM's by our DFT code. DD-RSH-CAM's share of exact exchange falls from 100% at short range to 12% at long range, which is the inverse of the crystal's electronic permittivity, and is half way between at 0.3 Å. In our tests DD-RSH-CAM gives Cu₂O its measured gap, but makes those of CuCl, CuBr and CuI 0.5 to 0.8 eV too wide.", "At each structure's end our DFT code searched for a lower electronic state, with the net spin held, since that search didn't finish in the perfect cell. The atoms were held in that search, so it can miss a state that is lower only once they have moved. For the states that count it found none more than 0.03 eV lower.", "With r²SCAN, VASP also relaxed the states that are stable or nearly so in a larger supercell, of 120 atoms whose images lie 12.7 Å apart, and corrected them likewise. That changed their energies by +0.05 eV at +1 and +0.02 eV at 0. DD-RSH-CAM wasn't run in that cell, and its energies at those charges are given the same changes. Any other charge takes the change of the nearest one that was repeated.", "As the Fermi level rises through the gap, the defect's charge seems to go from +3 to +1, then 0. (+3/+1) isn't settled: at a charge of +2, a further electron may well be held like the one before it, but this method can't show by how much. Whatever that state's energy, the charges +3 and +1 cross 1.29 eV above the valence-band top and 1.05 eV below the conduction-band bottom. The charge of +1 may not be stable at all, since the state at a charge of +2 may lie lower. (+1/0) isn't settled, and came out 1.40 eV above the valence-band top and 0.95 eV below the conduction-band bottom. No negative state was found to be stable in the gap.", "Counting from the valence-band top, the study from r²SCAN's energies, in HSE06's gap of 2.0 eV, has (+1/0) at 1.01 eV. That puts (+1/0) 1.02 eV below HSE06's conduction-band bottom.", "At a charge of +3, with four unpaired electrons, it has 2 O at 1.94 Å, where Cu had 2 O at 1.84 Å. At a charge of +1, with four unpaired electrons and 38% of the atoms' spin on one Cr, it has 2 O at 1.93 Å, where Cu had 2 O at 1.84 Å. At a charge of 0, with five unpaired electrons and 40% of the atoms' spin on one Cr, it has 2 O at 1.93 Å, where Cu had 2 O at 1.84 Å.", "In DD-RSH-CAM some of the charge is in a band at a charge of −1, so that state is left out.", "The defect's own relaxation in DD-RSH-CAM gained 0.19 eV at +3, 0.03 eV at +1 and 0.03 eV at 0.", "The following capture's numbers are only for information, and aren't settled, since its level isn't. At a charge of 0 the defect can capture a hole from the valence-band top, which frees 1.40 eV. The atoms then move, by 1.2 amu^½ Å in mass-weighted distance, and give 0.07 eV to phonons, so the emission peaks at 1.33 eV. Of that relaxation, 0.02 eV is the correction for the cell's size, mostly for the ions' polarisation beyond it. The motion and its forces are only those within the cell. They relax too little within the cell for the phonons' energy to be told from noise, but by a classical estimate the band is 0.14 eV wide at half its height at 300 K. As it came, that energy is 57 meV, for a Huang–Rhys factor of 1.1, which is only for information. The two states' parabolas cross 6.8 eV up, which is the classical barrier to capture without light. Any error in DD-RSH-CAM's gap passes into these energies.", "Where Cr has a partly filled d or f shell, its levels are less sure, since its starting structures and spins come from semilocal functionals, and a hybrid too can misplace such a shell. "]}, "run_times": ["HSE06 single point, with a search for lower states, in our DFT code, 2 runs (54 atoms): 329 to 516 s each on 8 vCPUs (AMD EPYC, Intel Xeon).", "HSE06 relaxation, with a search for lower states, in our DFT code, 6 runs (54 atoms): 165 to 4,417 s each on 8 vCPUs (AMD EPYC, Intel Xeon).", "HSE06 band edges of the host in our DFT code (6 atoms): 7 s on 16 vCPUs (AMD EPYC).", "DD-RSH-CAM single point, with a search for lower states, in our DFT code, 2 runs (54 atoms): 1,901 to 2,139 s each on 8 vCPUs (AMD EPYC).", "DD-RSH-CAM relaxation, with a search for lower states, in our DFT code, 6 runs (54 atoms): 234 to 3,481 s each on 8 vCPUs (AMD EPYC, Intel Xeon).", "DD-RSH-CAM band edges of the host in our DFT code (6 atoms): 8 s on 16 vCPUs (AMD EPYC).", "HSE06 single point of a reference in our DFT code, 2 runs (1 to 2 atoms): 29 to 38 s each on 8 vCPUs (AMD EPYC).", "r²SCAN single point, with a search for lower states, in our DFT code, 3 runs (54 atoms): 51 to 105 s each on 8 vCPUs (AMD EPYC, Intel Xeon).", "r²SCAN single point of a reference in our DFT code, 2 runs (1 to 2 atoms): 4 to 8 s each on 8 vCPUs (AMD EPYC)."]}